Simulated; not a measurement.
{"property": "cleavage", "host": "TiSi2", "host_structure": "C54", "plane": "(1 1 0)", "series": ["The cleavage of C54 TiSi2", "The cleavage of C54 crystals on (1 1 0)"], "definition": "The work of separation is the energy to part the crystal at a cut, per unit area, and so is the sum of the two new faces' energies. The rigid one moves the two sides apart with no atom relaxed, and the traction is its slope with the opening. The cut is the one with the lowest relaxed work that was found in the plane's own cell, and the lowest work also counts any wider cell that was searched. Griffith's toughness is the stress intensity at which a sharp mode-I crack on this plane releases the lowest work, by anisotropic elasticity in plane strain. It is given as a range over the directions of the crack's front. It leaves out lattice trapping and plastic flow, so a ductile metal's real toughness is far higher. The z axis is the plane's normal, so a slab's upper face is (1 1 0).", "method": "r²SCAN in VASP 6.6.1 (a patched build), on 48 atoms that are 16.5 Å thick, in a cell of 4.76 × 8.51 Å, with about 12.5 Å of vacuum once they're apart. The learned potential PET-MAD ranked 19 cuts of the plane's own cell, and searched the lowest for other forms, in 156 relaxations from shakes and bursts of heat. No wider cell was searched. r²SCAN then relaxed the starts that are listed, and every value and structure here is DFT's. No atom was added or removed, and a reconstruction of a longer period would be missed. Proposed forms in which a layer peels off were left out, since in a metastable crystal they begin another phase. So were clean faces on which the search's heat or hard shakes had put an atom on another element's site, or sunk one metal below another, which takes diffusion. The slab's middle, with 12 of its atoms, was held as in the crystal. The rest was relaxed on 12 k-points, and the energy is on 32 k-points, with Methfessel–Paxton smearing of 0.2 eV and, where its faces differ, a dipole correction. A relaxation had that only if the slab has a gap and its two vacuum levels differ by over 1 eV. The closed cell has the same points in the plane, and its cut was opened by lengthening its third vector, with fewer points along that as it opens, which can move the curve's tail by up to 3% of the work. All values are from plane waves to 600 eV and the PAW datasets Ti_sv_GW and Si. Stresses were corrected for the basis's Pulay stress. Moments, parallel on each face, were tried on any d elements among the atoms that lose bonds. A magnetic state is given if it's over 4 meV lower, so where moments are just setting in, a traction can be too high by a few per cent of the peak. PBEsol, RPBE and r²SCAN+rVV10 repeated the key energies, and the traction at r²SCAN's peak, as single points on its structures, strained to their own lattices, but for r²SCAN+rVV10, which is on r²SCAN's. The other functionals had the starting moments of r²SCAN's magnetic states, and tried no others. Bader's charges are from critic2. Neighbours are listed out to 3.07 Å, or to 1.22 times the nearest one's distance if that is more, and gaps are those on the k-mesh. There is no spin–orbit coupling, zero-point motion or temperature.", "known_errors": "The main method missed its check against published measurements, most of them taken from abstracts or at second hand: Griffith's toughness was off by 64% (1.3 MPa√m) at the median of 12 measured planes of metallic crystals, and too low in 9, as plastic flow adds to the real one, and the order was right in 60% of the pairs whose measurements differ by over 30%. The plane of lowest toughness was one that is seen to cleave most readily in 36 of 47 crystals. In a sample of planes, a finer k-mesh or a thicker slab moved the work by under 1%, but by 3% where a face reconstructs deeply. Single points in a second code, our DFT code, on the same structures gave most works within 2%, and all within about 4%. With dispersion a slab still attracts its images: twice the vacuum raised such functionals' works by up to 0.013 J/m², which is 3% of a layered crystal's. A harder search of the wider cells was then added wherever a wider form competes, except in metallic elements, but such a plane may have a still lower one. The traction is that of the cut of the lowest rigid work, and on the learned potential another cut's peak is over 10% lower in 4% of planes.", "doubts": ["Some of these results are doubtful; see the notes after them."], "rigid_work_of_separation_J_per_m2": {"r2SCAN": 4.93, "PBEsol": 5.24, "RPBE": 4.31, "r2SCAN+rVV10": 5.41}, "relaxed_work_of_separation_J_per_m2": {"r2SCAN": 3.78, "PBEsol": 4.34, "RPBE": 3.36, "r2SCAN+rVV10": 4.28}, "agreement_on_the_lowest_work": "The methods span 0.98 J/m², or 25% of their mean size.", "peak_traction_GPa": {"r2SCAN": 30.9, "PBEsol": 32.5, "RPBE": 28.1, "r2SCAN+rVV10": 31.9}, "agreement_on_the_traction": "The methods span 4.4 GPa, or 14% of their mean size.", "opening_at_the_peak_r2SCAN_ang": 0.68, "Griffith_toughness_r2SCAN_MPa_sqrt_m": [1.05, 1.08], "stiffness_along_the_normal_r2SCAN_GPa": 311, "cut": {"bonds_broken_in_the_cell": "2 Si–Si of 2.52 Å, 4 Ti–Si of 2.55 Å, 8 Ti–Si of 2.74 Å, 4 Ti–Si of 2.78 Å, 4 Si–Si of 2.79 Å", "outermost_atoms": "2 Si on both faces", "gap_between_its_atomic_planes_ang": 0.72, "bonds_broken_per_nm2": 54.3, "rigid_work_per_broken_bond_r2SCAN_eV": 0.57}, "perfect_crystal_r2SCAN": {"space_group": "Fddd (70)", "conventional_cell_to_which_the_indices_refer": {"a_ang": 8.234, "b_ang": 4.782, "c_ang": 8.514}, "atoms": [{"element": "Si", "neighbours_ang": "2 Si at 2.519, 2 Ti at 2.545, 1 Si at 2.678, 2 Ti at 2.740, 1 Ti at 2.778, 2 Si at 2.791", "bader_charge_e": -0.61}, {"element": "Ti", "neighbours_ang": "4 Si at 2.545, 4 Si at 2.740, 2 Si at 2.778", "bader_charge_e": 1.22}]}, "rigid_opening_r2SCAN": {"columns": ["opening_ang", "energy_J_per_m2", "traction_GPa", "largest_moment_muB"], "rows": ["0 | 0.0 | 0.11 | –", "0.15 | 0.119 | 14.6 | –", "0.3 | 0.412 | 23.6 | –", "0.45 | 0.809 | 28.6 | –", "0.6 | 1.257 | 30.7 | –", "0.68 | 1.504 | 30.9 | –", "0.8 | 1.873 | 30.5 | –", "1.05 | 2.604 | 27.5 | –", "1.4 | 3.453 | 20.6 | –", "1.9 | 4.214 | 10.4 | –", "2.6 | 4.636 | 3.63 | 0.22", "3.6 | 4.842 | 1.03 | 0.26", "apart | 4.931 | – | 0.28"]}, "starts_on_the_coarser_mesh_r2SCAN": [{"start": "the rigid cut", "cut": {"bonds_broken_in_the_cell": "4 Si–Si of 2.52 Å, 4 Ti–Si of 2.55 Å, 3 Si–Si of 2.68 Å, 8 Ti–Si of 2.74 Å, 1 Ti–Si of 2.78 Å, 4 Si–Si of 2.79 Å", "outermost_atoms": "1 Si on the upper face and 2 Si on the lower", "shape": "the sides interlock by 0.72 Å"}, "work_J_per_m2": 4.15}, {"start": "the rigid cut", "work_J_per_m2": 4.66}, {"start": "the potential's lowest", "work_J_per_m2": 3.78, "ended": "as the one given"}, {"start": "a shake of the best", "work_J_per_m2": 3.78}], "relaxed_slab_r2SCAN": {"work_function_eV": 4.36, "outermost_atoms_of_either_face": [{"element": "Si", "depth_ang": 0.0, "moved_outwards_ang": 0.07, "moved_sideways_ang": 1.95, "neighbours_ang": "1 Si at 2.375, 1 Si at 2.425, 1 Ti at 2.537, 1 Ti at 2.609, 1 Ti at 2.680", "bader_charge_e": -0.56}, {"element": "Ti", "depth_ang": 0.74, "moved_outwards_ang": 0.0, "moved_sideways_ang": 0.1, "neighbours_ang": "1 Si at 2.505, 1 Si at 2.516, 1 Si at 2.537, 1 Si at 2.609, 1 Si at 2.680, 1 Si at 2.793, 1 Si at 2.825, 1 Si at 2.862, 2 Ti at 3.071", "bader_charge_e": 1.22}, {"element": "Si", "depth_ang": 1.49, "moved_outwards_ang": -0.08, "moved_sideways_ang": 0.14, "neighbours_ang": "1 Si at 2.425, 1 Ti at 2.516, 1 Si at 2.531, 1 Ti at 2.546, 1 Ti at 2.633, 1 Ti at 2.713, 1 Si at 2.725, 1 Si at 3.014", "bader_charge_e": -0.67}, {"element": "Si", "depth_ang": 2.29, "moved_outwards_ang": -0.16, "moved_sideways_ang": 0.08, "neighbours_ang": "1 Si at 2.375, 1 Si at 2.451, 1 Ti at 2.505, 1 Si at 2.531, 1 Ti at 2.555, 1 Ti at 2.590, 1 Si at 2.625, 1 Si at 2.743, 1 Ti at 2.825, 1 Ti at 2.862", "bader_charge_e": -0.73}], "structure": {"cell_ang": [[4.761, 0.0, 0.0], [0.0, 8.514, 0.0], [0.0, 0.0, 28.3]], "atoms_ang": ["Si -3.534 -6.927 6.183", "Si -1.154 -3.716 6.183", "Ti 1.188 4.163 6.923", "Ti -5.954 -14.806 6.923", "Si -4.773 -8.382 7.676", "Si -2.393 -2.261 7.676", "Si -1.171 -4.327 8.478", "Si 1.210 2.199 8.478", "Ti 2.413 8.495 8.882", "Ti -4.729 -10.624 8.882", "Si -3.484 -4.198 9.711", "Si -1.104 2.069 9.711", "Si 0.018 -0.034 10.396", "Si 2.399 6.420 10.396", "Ti 3.600 12.775 11.067", "Ti -3.541 -6.389 11.067", "Si -2.310 0.008 11.734", "Si 0.070 6.378 11.734", "Si 1.199 4.257 12.452", "Si 3.580 10.643 12.452", "Ti 4.802 17.029 13.125", "Ti -2.339 -2.129 13.125", "Si -1.117 4.257 13.797", "Si 1.264 10.643 13.797", "Si 2.400 8.514 14.520", "Si 4.780 14.900 14.520", "Ti 6.003 21.286 15.192", "Ti -1.139 2.129 15.192", "Si 0.084 8.514 15.865", "Si 2.464 14.900 15.865", "Si 3.593 12.779 16.583", "Si 5.974 19.150 16.583", "Ti 7.204 25.546 17.250", "Ti 0.063 6.383 17.250", "Si 1.264 12.738 17.921", "Si 3.645 19.191 17.921", "Si 4.767 17.088 18.606", "Si 7.148 23.355 18.606", "Ti 8.392 29.781 19.435", "Ti 1.251 10.662 19.435", "Si 2.454 16.959 19.839", "Si 4.834 23.485 19.839", "Si 6.056 21.418 20.641", "Si 8.437 27.539 20.641", "Ti 9.617 33.963 21.394", "Ti 2.476 14.995 21.394", "Si 4.817 22.873 22.134", "Si 7.198 26.084 22.134"]}}, "notes_on_the_results": {"doubts": ["From either of two starts, a single point for PBEsol's value kept under half the moments of the state that it repeats, so it may be another magnetic state's.", "From either of two starts, a single point for RPBE's value kept under half the moments of the state that it repeats, so it may be another magnetic state's.", "r²SCAN gave the host's atoms at the faces moments of up to 0.28 μB, though the crystal isn't a magnet. It tends to overstate metals' magnetism."]}, "run_times": ["r²SCAN relaxation of the crystal, in VASP (6 atoms): 535 s on 32 vCPUs (AMD EPYC).", "a search of cuts and their faces on the learned potential PET-MAD (48 atoms): 876 s on 16 vCPUs (AMD EPYC).", "r²SCAN relaxation of a slab, in VASP, 3 runs (48 atoms): 915 to 6,397 s each on 32 vCPUs (AMD EPYC).", "r²SCAN trial of moments, in VASP (48 atoms): 5,697 s on 32 vCPUs (Intel Xeon).", "r²SCAN relaxation of a slab, from a shake, in VASP (48 atoms): 2,357 s on 32 vCPUs (Intel Xeon).", "r²SCAN single point of a slab, in VASP, 4 runs (48 atoms): 699 to 3,734 s each on 32 vCPUs (AMD EPYC, Intel Xeon).", "r²SCAN single point of the closed cell, in VASP (48 atoms): 992 s on 32 vCPUs (AMD EPYC).", "r²SCAN single point of a partly opened cut, in VASP, 11 runs (48 atoms): 1,140 to 9,902 s each on 32 vCPUs (AMD EPYC, Intel Xeon).", "PBEsol relaxation of the crystal, in VASP (6 atoms): 117 s on 32 vCPUs (AMD EPYC).", "PBEsol single point of the closed cell, in VASP (48 atoms): 689 s on 32 vCPUs (AMD EPYC).", "PBEsol single point of a slab, in VASP, 3 runs (48 atoms): 1,166 to 2,109 s each on 32 vCPUs (AMD EPYC, Intel Xeon).", "PBEsol single point of a partly opened cut, in VASP (48 atoms): 732 s on 32 vCPUs (AMD EPYC).", "RPBE relaxation of the crystal, in VASP (6 atoms): 116 s on 32 vCPUs (Intel Xeon).", "RPBE single point of the closed cell, in VASP (48 atoms): 1,301 s on 32 vCPUs (Intel Xeon).", "RPBE single point of a slab, in VASP, 3 runs (48 atoms): 1,577 to 2,922 s each on 32 vCPUs (AMD EPYC, Intel Xeon).", "RPBE single point of a partly opened cut, in VASP (48 atoms): 1,176 s on 32 vCPUs (AMD EPYC).", "r²SCAN+rVV10 single point of the closed cell, in VASP (48 atoms): 1,145 s on 32 vCPUs (Intel Xeon).", "r²SCAN+rVV10 single point of a slab, in VASP, 2 runs (48 atoms): 1,576 to 3,046 s each on 32 vCPUs (AMD EPYC).", "r²SCAN+rVV10 single point of a partly opened cut, in VASP (48 atoms): 1,068 s on 32 vCPUs (AMD EPYC).", "r²SCAN phonons and stiffness of the unstrained crystal, in VASP (36 atoms): 5,038 s on 32 vCPUs (AMD EPYC)."]}